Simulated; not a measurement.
{"formula": "Ca3Mn2Si4O14", "space_group": "C2/c", "property": "electric field gradients and quadrupole couplings", "method": {"name": "r²SCAN+U (U = 1.7 eV on Mn)", "program": "dft", "known_error": "In our tests on 74 crystals, none a known magnet or with a U, 83 quadrupole couplings lay typically 10% from the measured ones, but small ones can be far off, and in four salts with nearly degenerate d orbitals Fe's Mössbauer splittings were mostly 1.6 to 3 times too large."}, "notes": ["The gradients are for atoms at rest. Vzz is the tensor's principal value of largest size. A coupling is the size of eQVzz/h, for the isotope's tabulated quadrupole moment Q (Stone, IAEA, INDC(NDS)-0833, 2021). A site's number counts its element's sites in the structure's order.", "The gradients are those of the magnetic state, whose order, uneven filling of the orbitals or slight distortion can give a site a gradient or an asymmetry that the structure's symmetry forbids. Where it makes a site's atoms differ, the largest is given. An NQR line leaves out the hyperfine field of that order, which would split it.", "The remaining notes are on the crystal's structure and ground state.", "The measured crystal that matches it was made under high pressure, and may be only metastable at normal pressure.", "In our tests on oxides, the gap in r²SCAN with a U missed measured ones by 0.5 eV on average, and was about as often too wide as too narrow.", "r²SCAN+U can choose the wrong magnetic order, or give one to a crystal that really has none."], "caution": "Some of these results are doubtful; see the notes after them.", "values": {"sites": {"Ca1": {"Vzz_1e21_V_per_m2": 2.75, "asymmetry": 0.51, "isotope": "43Ca", "quadrupole_coupling_size_MHz": 2.72, "highest_NQR_line_MHz": 0.566}, "Ca2": {"Vzz_1e21_V_per_m2": 2.97, "asymmetry": 0.8, "isotope": "43Ca", "quadrupole_coupling_size_MHz": 2.93, "highest_NQR_line_MHz": 0.585}, "Mn1": {"Vzz_1e21_V_per_m2": -1.51, "asymmetry": 0.7, "Vzz_axis": "at 45° to its shortest bond (to O)", "isotope": "55Mn", "quadrupole_coupling_size_MHz": 12.0, "highest_NQR_line_MHz": 3.35}, "Mn2": {"Vzz_1e21_V_per_m2": 2.38, "asymmetry": 0.7, "Vzz_axis": "at 74° to its shortest bond (to O)", "isotope": "55Mn", "quadrupole_coupling_size_MHz": 19.0, "highest_NQR_line_MHz": 5.29}, "Si1": {"Vzz_1e21_V_per_m2": -3.34, "asymmetry": 0.98}, "Si2": {"Vzz_1e21_V_per_m2": -3.5, "asymmetry": 0.61}, "O1": {"Vzz_1e21_V_per_m2": -5.3, "asymmetry": 0.87, "isotope": "17O", "quadrupole_coupling_size_MHz": 3.28, "highest_NQR_line_MHz": 0.885}, "O2": {"Vzz_1e21_V_per_m2": -6.6, "asymmetry": 0.6, "isotope": "17O", "quadrupole_coupling_size_MHz": 4.09, "highest_NQR_line_MHz": 1.16}, "O3": {"Vzz_1e21_V_per_m2": 4.34, "asymmetry": 0.36, "isotope": "17O", "quadrupole_coupling_size_MHz": 2.69, "highest_NQR_line_MHz": 0.786}, "O4": {"Vzz_1e21_V_per_m2": 4.65, "asymmetry": 0.72, "isotope": "17O", "quadrupole_coupling_size_MHz": 2.88, "highest_NQR_line_MHz": 0.797}, "O5": {"Vzz_1e21_V_per_m2": 6.67, "asymmetry": 0.72, "isotope": "17O", "quadrupole_coupling_size_MHz": 4.13, "highest_NQR_line_MHz": 1.15}, "O6": {"Vzz_1e21_V_per_m2": 3.99, "asymmetry": 0.42, "isotope": "17O", "quadrupole_coupling_size_MHz": 2.47, "highest_NQR_line_MHz": 0.718}, "O7": {"Vzz_1e21_V_per_m2": 6.43, "asymmetry": 0.63, "isotope": "17O", "quadrupole_coupling_size_MHz": 3.98, "highest_NQR_line_MHz": 1.12}}}, "structure": {"cell": {"a": 16.909, "b": 7.645, "c": 10.04, "beta": 123.01}, "sites": [["Ca", "4e", 0, 0.342, 0.25], ["Ca", "8f", 0.1971, 0.0331, 0.459], ["Mn", "4a", 0, 0, 0], ["Mn", "4e", 0, 0.7859, 0.25], ["Si", "8f", 0.1265, 0.3414, 0.6452], ["Si", "8f", 0.1774, 0.2878, 0.1577], ["O", "8f", 0.0519, 0.4045, 0.6873], ["O", "8f", 0.0659, 0.0385, 0.7177], ["O", "8f", 0.0873, 0.2088, 0.4974], ["O", "8f", 0.1028, 0.1608, 0.0175], ["O", "8f", 0.1666, 0.4903, 0.0924], ["O", "8f", 0.1821, 0.289, 0.321], ["O", "8f", 0.2207, 0.2739, 0.8156]], "relaxed_in": "r²SCAN+U (U = 1.7 eV on Mn)", "starting_structure": "a measured one from the Crystallography Open Database"}, "ground_state": {"method": "r²SCAN+U", "program": "dft", "energy_above_hull_meV_per_atom": 7, "magnetic_order": "ferromagnetic", "kind_of_order_is_decided_in_this_method": false}, "notes_on_the_results": {"notes": ["By Löwdin's projections, Mn1's d orbitals hold 5.01 electrons, and dxy + dx²−y² − (dxz + dyz)/2 − dz² is +0.03, with z along the axis of Vzz; Mn2's d orbitals hold 5.03 electrons, and dxy + dx²−y² − (dxz + dyz)/2 − dz² is −0.29, with z along the axis of Vzz. These counts move charge from anions to cations, so they compare only between sites with like neighbours, and to about 0.03 electron. A positive imbalance makes Vzz more positive, but uneven p orbitals, which aren't counted, often outweigh it.", "Where the asymmetry is near 1, Vzz's sign and axis say little.", "The remaining notes are on the crystal's structure and ground state.", "The magnetic order is undecided, since the lowest states are too close to rank with confidence.", "The electrons with a U may settle in several states, and this is the lowest that a search found in this cell."]}, "run_times": {"this_property": ["r²SCAN+U single point with electric field gradients (46 atoms, 128 k-points, spin-polarised): 81 s on 16 vCPUs (AMD EPYC).", "r²SCAN+U single point (46 atoms, 128 k-points, spin-polarised): 2.0 min on 16 vCPUs (AMD EPYC).", "Together these used 54 vCPU-minutes."]}}